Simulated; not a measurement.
{"formula": "KNa2ScBr6", "space_group": "R3", "property": "spin–orbit splittings at the band edges", "method": {"name": "r²SCAN with spin–orbit coupling", "program": "dft", "known_error": "In our tests on 11 semiconductors with no atom heavier than tellurium, r²SCAN's split-off energies were typically 5% under the measured ones (in Carrier and Wei, arXiv:cond-mat/0403409), while its gaps are usually too narrow, and its spin splittings have had only one test against measurement (Sakano et al., arXiv:1205.3005)."}, "notes": ["The bands, and so the gap, were made self-consistent with spin–orbit coupling, with no atom moved.", "The remaining notes are on the crystal's structure and ground state.", "The gap of a halide in r²SCAN+rVV10 is typically 25 to 35% too narrow, by our tests."], "structure": {"cell": {"a": 7.304, "c": 19.949}, "sites": [["K", "3a", 0, 0, 0], ["Na", "3a", 0, 0, 0.1911], ["Na", "3a", 0, 0, 0.7066], ["Sc", "3a", 0, 0, 0.5154], ["Br", "9b", 0.0327, 0.3583, 0.1087], ["Br", "9b", 0.0657, 0.702, 0.2645]], "relaxed_in": "r²SCAN+rVV10", "starting_structure": "a calculated one from the Alexandria database"}, "values": {"r²SCAN_gap_without_the_coupling_eV": 3.81, "r²SCAN_gap_with_the_coupling_eV": 3.67, "valence_top_at": "Γ", "conduction_bottom_at": "Γ", "valence_spin_splitting_meV": 0, "valence_spin_splitting_coefficient_α_eV_Å": "under 0.05", "conduction_spin_splitting_meV": 3, "conduction_spin_splitting_coefficient_α_eV_Å": "under 0.05"}, "ground_state": {"method": "r²SCAN+rVV10", "program": "dft", "energy_above_hull_meV_per_atom": 35, "magnetic_order": "none"}, "notes_on_the_results": {"notes": ["Without the coupling, the conduction edge at Γ has three levels within 81 meV. With it, the second pair of levels there lies 73 meV higher than the first, and the third 97 meV higher. The closest fit to one threefold level has a split-off energy of 32 meV. That doesn't count as a value, since unrelated levels can fit so small an energy by chance.", "Without the coupling, the valence edge isn't a threefold level that lies clear of the other bands, so it gets no split-off energy.", "Spins at the valence edge: the band's two branches lie within 1 meV of each other. Near Γ they have no splitting that is linear in k, or one with a coefficient under 0.05 eV Å. The fit gives about 0.033, which is too small to be resolved here.", "Spins at the conduction edge: the band's two branches lie 3.3 meV apart. The edge lies 0.056 Å⁻¹ from Γ, where time reversal makes them meet, and under 1 meV lower than the band there. Near Γ they have no splitting that is linear in k, or one with a coefficient under 0.05 eV Å. The fit gives about 0.029, which is too small to be resolved here."]}, "run_times": {"this_property": ["r²SCAN single point, 2 runs (10 atoms): 8 s (50 k-points) and 29 s (5×5×5 k-mesh) on 4 vCPUs (Intel Xeon).", "r²SCAN single point with band energies, 3 runs (10 atoms, 50 k-points): from 17 s (bands at 15 k-points) to 40 s (bands at 35 k-points) on 4 vCPUs (Intel Xeon), summing to 93 s.", "r²SCAN+SOC single point with band energies (10 atoms, 50 k-points, with a search for the band edges over many further k-points): 31 s on 16 vCPUs (Intel Xeon).", "Together these used 17 vCPU-minutes."]}}